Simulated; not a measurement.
{"material": "amorphous Ge₃₂Si₁₈Te₅₀", "family": "selector and phase-change alloys", "design": {"base": "Te", "second": "Si", "second_percent": 18, "third": "Ge", "third_percent": 32, "fourth": null, "fourth_percent": 0}, "nominal_atomic_percent": {"Ge": 32.0, "Si": 18.0, "Te": 50.0}, "method": "One cell of this glass, which learned potentials quenched from the melt and DFT then relaxed. One cell's values scatter about the glass's. The melts were cooled under a load, which was chosen to bring six trial glasses near their measured densities. So fast a quench leaves more disorder than a real glass has, and the composition may really crystallise or unmix. VASP then calculated the cells in r²SCAN+rVV10 at one k-point, without spin. A cell counts as relaxed if no force is over 0.15 eV/Å. A learned potential proposes how the ions follow a strain or a field, and directions in which it slides are pinned. That can leave one cell's modulus a fifth too high. The moduli are Voigt's averages, an upper bound. Neighbours are counted within 0.4 Å of the sum of their covalent radii but not across four-membered rings, and their means are over the atoms. The mean bond length averages each kind of bond's median. The formation energy is from the elements' crystals and molecules, whose runs had their own cutoff and k-meshes, with no correction. The electrons' responses are plain r²SCAN's. The spectrum is of independent electrons on a finer mesh, with the empty bands raised by HSE06's shift. Tauc's line is fitted where α is 100,000 to 400,000 per cm. The index is at 1550 nm, from that spectrum alone. The index leaves out the defects' absorption, below the Tauc gap or under 0.25 eV in r²SCAN. A nearly gapless cell's index can be a fifth from the others'.", "check_against_measurements": {"summary": "Against measurements on chalcogenide films and glasses, this method's mean error, and its root-mean-square error in a change, were: density 3% low and 4% (32 cases, and 1 with no value); Young's modulus 14% low and 20% (32 cases); index 7% high and 11% (18 cases); dielectric constant κ 4% high and 24% (8 cases, and 2 with no value); Tauc gap 22% low and 29% (27 cases). Over amorphous materials of all sorts, they were 1% high and 2% for 50 bond lengths, and 1% high and 13% for 53 coordination numbers. Between like materials the Tauc gap did no better than predicting no change. There were too few cases to judge dielectric constant κ. No formation energy or thermal conductivity was compared.", "properties": {"density": {"bar": "met", "least_change_taken_as_resolved": "10%"}, "Young's modulus": {"bar": "missed, with an error in a change of 20%, against a bar of 13% and 44% for predicting no change", "least_change_taken_as_resolved": "22%"}, "refractive index": {"bar": "missed, with an error in a change of 11%, against a bar of 3.5% and 22% for predicting no change", "least_change_taken_as_resolved": "13%"}, "mean bond length": {"bar": "missed, with an error in a change of 2.7% among films, against a bar of 2% and 22% for predicting no change", "least_change_taken_as_resolved": "4%"}, "mean coordination number": {"bar": "missed, with an error in a change of 13% (15% among films), against a bar of 10% and 69% for predicting no change", "least_change_taken_as_resolved": "17%"}}, "failed": {"Tauc gap, between like materials": "an error in a change of 29%, against a bar of 9% and 24% for predicting no change"}}, "atoms_in_the_cell": {"Ge": 32, "Si": 18, "Te": 50}, "density_g_per_cm3": 4.992, "youngs_modulus_gpa": 31.604, "mean_coordination": 3.04, "mean_bond_length_angstrom": 2.587, "formation_energy_ev_per_atom": 0.053, "static_dielectric_constant": 18.522, "refractive_index": 4.053, "tauc_gap_ev": 0.821, "bulk_modulus_gpa": 23.198, "shear_modulus_gpa": 12.414, "electronic_dielectric_constant": 13.59, "hse06_gap_between_levels_at_gamma_ev": 0.831, "failures": [], "structure_from_the_learned_potential": {"cubic_cell_side_angstrom": 14.514, "positions_angstrom": {"Ge": [[2.774, 12.235, 2.055], [14.27, 13.772, 9.408], [4.931, 10.207, 7.72], [2.56, 4.566, 0.485], [12.682, 4.4, 0.729], [4.414, 0.018, 11.135], [6.613, 0.612, 0.209], [2.764, 4.616, 8.348], [14.441, 12.828, 13.589], [13.033, 12.09, 2.712], [8.577, 3.43, 0.336], [8.672, 2.365, 3.133], [12.097, 10.964, 11.109], [12.897, 8.679, 0.691], [7.858, 6.91, 9.196], [10.345, 0.86, 10.859], [3.618, 13.01, 9.296], [10.777, 7.574, 5.981], [0.687, 10.97, 2.276], [6.577, 7.708, 1.056], [12.319, 12.283, 8.933], [11.769, 12.745, 13.466], [12.703, 0.352, 5.767], [12.386, 7.9, 12.823], [7.773, 6.763, 11.659], [11.122, 14.486, 0.672], [6.995, 9.121, 8.492], [1.877, 14.358, 7.853], [10.063, 9.571, 10.605], [0.281, 4.766, 11.995], [4.694, 13.873, 13.554], [6.5, 3.442, 10.326]], "Si": [[6.857, 8.61, 4.962], [4.467, 10.835, 1.109], [10.164, 0.455, 2.87], [9.12, 4.026, 7.016], [12.264, 12.571, 5.038], [4.376, 3.758, 11.494], [1.856, 2.901, 5.566], [13.567, 7.636, 3.912], [12.219, 1.252, 3.649], [6.367, 11.586, 2.278], [9.442, 5.616, 5.285], [10.183, 4.304, 3.468], [3.697, 0.927, 3.853], [3.43, 13.16, 4.156], [3.822, 6.048, 11.347], [7.296, 4.728, 8.327], [7.217, 6.272, 4.781], [10.723, 1.078, 6.985]], "Te": [[13.077, 0.924, 11.062], [4.045, 8.451, 1.688], [5.733, 12.716, 7.811], [7.852, 9.546, 2.802], [5.698, 5.0, 6.388], [2.414, 14.212, 0.359], [0.64, 2.959, 13.86], [3.949, 1.625, 6.325], [5.901, 12.632, 4.529], [8.499, 9.79, 6.471], [7.932, 12.88, 0.866], [7.7, 10.641, 10.413], [11.336, 8.691, 3.539], [1.94, 6.585, 12.999], [9.665, 8.296, 12.93], [11.18, 3.243, 8.264], [13.614, 0.085, 1.841], [0.549, 10.135, 14.322], [12.286, 5.312, 12.515], [9.804, 12.982, 4.453], [1.002, 12.335, 11.228], [8.476, 4.247, 11.944], [0.243, 4.745, 9.43], [10.052, 5.647, 1.309], [1.633, 12.573, 5.833], [11.214, 11.093, 0.959], [3.047, 10.423, 9.494], [4.756, 11.282, 13.181], [5.481, 7.396, 12.703], [12.56, 10.783, 6.781], [0.933, 9.29, 4.234], [1.985, 5.351, 5.833], [4.411, 9.062, 5.425], [3.673, 7.037, 9.097], [10.869, 2.22, 13.92], [9.525, 13.14, 12.197], [6.241, 5.492, 2.607], [8.438, 1.793, 5.856], [10.054, 13.696, 8.567], [14.439, 6.453, 1.785], [10.426, 7.328, 9.112], [4.814, 3.38, 13.912], [13.555, 8.752, 10.66], [5.733, 1.68, 2.581], [2.78, 1.99, 10.611], [12.671, 3.7, 3.794], [6.755, 0.854, 10.15], [13.292, 6.595, 6.182], [14.474, 1.956, 7.018], [1.688, 2.309, 3.139]]}}, "structure_relaxed_by_dft": {"cubic_cell_side_angstrom": 14.524, "positions_angstrom": {"Ge": [[2.774, 12.219, 2.096], [14.401, 13.874, 9.315], [4.925, 10.36, 7.738], [2.628, 4.61, 0.508], [12.426, 4.395, 0.826], [4.507, 0.081, 11.12], [6.681, 0.448, 0.22], [2.805, 4.679, 8.339], [14.139, 14.083, 13.098], [13.17, 12.137, 2.869], [8.081, 2.665, 14.42], [8.56, 2.268, 2.411], [12.723, 10.989, 11.14], [12.87, 8.516, 0.621], [7.89, 7.0, 8.996], [10.248, 0.586, 10.964], [3.636, 13.157, 9.234], [10.926, 6.968, 6.041], [0.708, 10.887, 2.292], [6.719, 7.715, 1.055], [12.507, 12.281, 8.93], [11.926, 12.66, 13.656], [12.584, 0.363, 5.804], [12.473, 7.873, 12.631], [7.976, 6.899, 11.45], [11.089, 14.415, 0.703], [6.962, 9.236, 8.521], [1.986, 0.065, 7.827], [10.028, 10.439, 10.812], [0.388, 4.788, 12.069], [4.682, 13.97, 13.56], [6.593, 3.552, 10.329]], "Si": [[6.911, 8.741, 5.094], [4.48, 10.82, 1.138], [9.958, 0.305, 2.824], [9.016, 3.833, 7.107], [12.278, 12.563, 5.142], [4.479, 3.858, 11.487], [1.763, 2.92, 5.48], [13.619, 7.511, 3.998], [11.939, 1.207, 3.689], [6.346, 11.55, 2.363], [9.292, 5.369, 5.304], [9.739, 4.287, 3.239], [3.765, 0.973, 3.897], [3.44, 13.205, 4.177], [3.942, 6.149, 11.347], [7.238, 4.762, 8.31], [7.202, 6.384, 4.942], [10.647, 0.945, 7.173]], "Te": [[13.067, 0.998, 10.963], [4.112, 8.388, 1.555], [5.827, 12.833, 7.85], [7.881, 9.537, 2.871], [5.638, 4.976, 6.379], [2.469, 14.25, 0.456], [0.787, 2.924, 13.827], [3.916, 1.722, 6.336], [5.927, 12.723, 4.549], [8.456, 10.076, 6.554], [8.01, 12.852, 1.023], [7.359, 10.602, 10.647], [11.314, 8.594, 3.951], [2.046, 6.633, 13.064], [9.799, 8.451, 12.761], [11.025, 3.099, 8.485], [13.539, 0.129, 1.956], [0.492, 9.969, 14.434], [12.344, 5.251, 12.544], [9.761, 12.898, 4.54], [0.713, 12.312, 11.391], [8.689, 4.391, 11.698], [0.275, 4.735, 9.491], [10.028, 5.727, 1.185], [1.65, 12.691, 5.85], [11.356, 11.065, 1.225], [3.026, 10.57, 9.494], [4.818, 11.364, 13.251], [5.697, 7.405, 12.692], [12.617, 10.73, 6.83], [0.968, 9.195, 4.284], [2.036, 5.376, 5.772], [4.44, 9.173, 5.439], [3.659, 7.137, 9.094], [10.717, 2.048, 13.802], [9.632, 12.755, 12.319], [6.389, 5.562, 2.7], [8.416, 1.568, 6.108], [10.105, 13.453, 8.653], [14.343, 6.264, 1.888], [10.471, 7.356, 8.615], [4.861, 3.402, 13.9], [13.614, 8.605, 10.386], [5.823, 1.752, 2.45], [2.918, 2.064, 10.541], [12.199, 3.665, 3.82], [6.93, 0.953, 10.37], [13.441, 6.32, 6.265], [14.284, 2.099, 6.91], [1.755, 2.303, 3.053]]}}, "run_times": ["melt and quench on a learned NEP in LAMMPS, and an anneal on PET-MAD-S 1.6, 6 runs (100 atoms): 1,030 to 1,417 s each on 4 vCPUs (AMD EPYC).", "r²SCAN+rVV10 relaxation in VASP, 6 runs (100 atoms): 478 to 1,550 s each on 16 vCPUs (AMD EPYC, Intel Xeon).", "r²SCAN response to a field in VASP, 4 runs (100 atoms): 1,696 to 3,803 s each on 16 vCPUs (AMD EPYC).", "r²SCAN+rVV10 force constants in VASP, 3 runs (100 atoms): 576 to 745 s each on 16 vCPUs (AMD EPYC).", "r²SCAN+rVV10 elastic constants in VASP, 6 runs (100 atoms): 666 to 1,957 s each on 16 vCPUs (AMD EPYC, Intel Xeon).", "HSE06 levels in VASP, 4 runs (100 atoms): 152 to 185 s each on 16 vCPUs (AMD EPYC).", "r²SCAN optical spectrum in VASP, 4 runs (100 atoms): 386 to 479 s each on 16 vCPUs (AMD EPYC).", "r²SCAN+rVV10 force constants in VASP, with no result: 339 s on 16 vCPUs (AMD EPYC)."]}